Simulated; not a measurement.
{"material": "Ir", "space_group": "Fm-3m (225)", "method": "Plane-wave PAW DFT in our DFT code, on a perfect, fully ordered crystal, which may really be disordered, or stable only at another pressure or temperature. The main method, r²SCAN, relaxed it at 0 K within its space group, and searched its primitive cell for a lower electronic or magnetic state. Its Fermi surface is in r²SCAN, PBEsol, LAK (the meta-GGA of Lebeda, Aschebrock and Kümmel), HSE06 and r²SCAN with spin–orbit coupling, all from that structure and any moments, with no further search. Spin–orbit coupling is left out unless it's named. The interpolated bands were cut into sheets at a row of energies, for a thermal mean at 295 K, and Chambers's formula was summed over the electrons' semiclassical orbits on them, without magnetic breakdown. Except in any section on phonons, the scattering isn't calculated. Every state is assumed to have either the same mean free path λ or the same relaxation time, whose size then cancels from the weak-field Hall coefficient.", "definitions": "The Hall tensor R is that of E = (R B) × J, and is negative for electrons. Its mean is a third of its trace. The Hall density is 1/|eR|, from that mean, and counts the carriers only for a single round pocket. ρλ is the resistivity times an equal path, and its mean is that of the mean conductivity. The Hall mobility is the size of the mean R over the mean resistivity, so in an anisotropic metal it mixes directions. It's left out where the anisotropy is extreme, or puts it above the mobility for every choice of axes. The ballistic conductance is per area of the named plane. x lies along a, y in the plane of a and b, and z at right angles to both.", "tests": "Our tests, as shares of a Hall tensor's largest component (or of 0.5e-10 m³/C, if that is more), for assumed scattering: in the main method, finer meshes and sheets moved about 4,000 metals' tensors at 0 K by a median 0.3%, about one in 100 by over 10%, and the worst by 56%. Our own sum over the triangles stands in for the orbits where the usual sheets failed, where ρλ differs over tenfold between directions, or where the tensors at 0 and 295 K lie very far apart. In PBEsol, VASP with BoltzTraP2 repeated 131 cells of up to 8 atoms within a median 2.5% for equal paths and 5% for equal times, though a tenth were over about 20% off, and the worst 73%. The finer settings moved the mean transverse magnetoresistance at 100 T nm by a median 0.3% of itself and up to 20%, where it's over 0.001%. HSE06's k-mesh is twice as coarse as the others', and neither it nor the phonons' meshes were tested.", "lab_check": "Our Hall coefficients missed their lab check, which was fixed beforehand for equal paths. In 16 nonmagnetic elements at room temperature, the main method's differed from the measured ones by a median 59%, and had the wrong sign in 5 of the 14 that aren't near zero. For equal times they differed by 41%, with one of those signs wrong and another value near zero, and with the phonons' own scattering by 24% (in 15), with none wrong. Most of the measurements were taken at second hand, and one doubtful one was left out.", "series": ["Wiring metals, liners' compounds and the leading candidates: Hall coefficients", "Elemental metals: Hall coefficients"], "doubts": ["Some of these results are doubtful; see the notes after them."], "with_the_phonons'_scattering": {"method": "The linearised Boltzmann equation was solved at 295 K, at each functional's own 0 K lattice and without spin–orbit coupling, with harmonic phonons and their couplings from density-functional perturbation theory. It leaves out thermal expansion, anharmonicity, defects and all other scattering. The mean free path is ρλ over the resistivity, averaged over three axes.", "by_method": {"r²SCAN": {"Hall_coefficient_1e-10_m3_C": 0.447, "resistivity_uohm_cm": 4.66, "mean_free_path_nm": 8.01, "Hall_mobility_cm2_V_s": 9.6, "cell_lengths_A": [3.845, 3.845, 3.845]}, "PBEsol": {"Hall_coefficient_1e-10_m3_C": 0.405, "resistivity_uohm_cm": 4.26, "mean_free_path_nm": 8.64, "Hall_mobility_cm2_V_s": 9.5, "cell_lengths_A": [3.83, 3.83, 3.83]}, "RPBE": {"Hall_coefficient_1e-10_m3_C": 0.45, "resistivity_uohm_cm": 5.01, "mean_free_path_nm": 7.53, "Hall_mobility_cm2_V_s": 9.0, "cell_lengths_A": [3.886, 3.886, 3.886]}}, "the_resistivity's_lab_check": "This method passed its lab check on elemental metals. At room temperature the main method differed from the measured phonon-limited resistivities of 7 nonmagnetic cubic metals by 8% on average (6 too low), and gave no value for one hexagonal one. In the one magnet, whose scattering by spins it leaves out, it was 55% too low. It differed from less certain values for Ru by 13% on average (all too low)."}, "Hall_coefficient_at_295_K_for_assumed_scattering_1e-10_m3_C": {"r²SCAN": {"equal_mean_free_paths": -0.111, "equal_relaxation_times": 0.377}, "PBEsol": {"equal_mean_free_paths": -0.107, "equal_relaxation_times": 0.382}, "LAK": {"equal_mean_free_paths": -0.123, "equal_relaxation_times": 0.341}, "HSE06": {"equal_mean_free_paths": -0.141, "equal_relaxation_times": 0.276}, "r²SCAN with spin–orbit coupling": {"equal_mean_free_paths": -0.134, "equal_relaxation_times": 0.247}}, "its_mean_for_equal_paths": {"sign": "All 5 methods with a value have it negative, though they share that assumption.", "range_across_methods_1e-10_m3_C": 0.034, "as_percent_of_their_mean_size": 28.0, "equal_times_give_the_opposite_sign_in": ["r²SCAN", "PBEsol", "LAK", "HSE06", "r²SCAN with spin–orbit coupling"]}, "by_band_in_r²SCAN_for_equal_paths": {"about": "The bands near the Fermi level, upwards in energy, but for those with next to no part. Two that a screw axis sticks together on a face of the zone count as one.", "bands": [{"percent_of_the_conductivity": 3.9, "part_of_the_mean_Hall_coefficient_1e-10_m3_C": 0.111}, {"percent_of_the_conductivity": 14.6, "part_of_the_mean_Hall_coefficient_1e-10_m3_C": 0.218}, {"percent_of_the_conductivity": 58.4, "part_of_the_mean_Hall_coefficient_1e-10_m3_C": -0.28}, {"percent_of_the_conductivity": 23.1, "part_of_the_mean_Hall_coefficient_1e-10_m3_C": -0.16}]}, "magnetoresistance": {"about": "The rise of the resistivity in a field, in % and to no finer than 0.001, for equal paths. It depends only on the field times the path. A mean is over fields and currents along x, y and z. These values have no lab check.", "transverse_mean": {"r²SCAN": {"100 T nm": 0.43, "1000 T nm": 15.0}, "PBEsol": {"100 T nm": 0.44, "1000 T nm": 15.0}, "LAK": {"100 T nm": 0.39, "1000 T nm": 15.0}, "HSE06": {"100 T nm": 0.37, "1000 T nm": 15.0}, "r²SCAN with spin–orbit coupling": {"100 T nm": 0.31, "1000 T nm": 13.0}}, "longitudinal_mean": {"r²SCAN": {"100 T nm": 0.15, "1000 T nm": 5.9}, "PBEsol": {"100 T nm": 0.14, "1000 T nm": 5.8}, "LAK": {"100 T nm": 0.15, "1000 T nm": 5.8}, "HSE06": {"100 T nm": 0.15, "1000 T nm": 5.9}, "r²SCAN with spin–orbit coupling": {"100 T nm": 0.1, "1000 T nm": 4.8}}}, "Fermi_surface": {"r²SCAN": {"rho_lambda_1e-16_ohm_m2": 3.73, "mean_speed_1e5_m_s": 8.86, "ballistic_conductance_1e15_S_m2": {"(001)": 2.02, "(110)": 2.01, "(111)": 1.89}}, "PBEsol": {"rho_lambda_1e-16_ohm_m2": 3.7, "mean_speed_1e5_m_s": 8.53, "ballistic_conductance_1e15_S_m2": {"(001)": 2.04, "(110)": 2.03, "(111)": 1.91}}, "LAK": {"rho_lambda_1e-16_ohm_m2": 3.79, "mean_speed_1e5_m_s": 8.95, "ballistic_conductance_1e15_S_m2": {"(001)": 1.99, "(110)": 1.98, "(111)": 1.86}}, "HSE06": {"rho_lambda_1e-16_ohm_m2": 3.91, "mean_speed_1e5_m_s": 10.3, "ballistic_conductance_1e15_S_m2": {"(001)": 1.93, "(110)": 1.92, "(111)": 1.79}}, "r²SCAN with spin–orbit coupling": {"rho_lambda_1e-16_ohm_m2": 3.94, "mean_speed_1e5_m_s": 8.18, "ballistic_conductance_1e15_S_m2": {"(001)": 1.91, "(110)": 1.91, "(111)": 1.79}}}, "at_0_K": {"Hall_coefficient_1e-10_m3_C": {"r²SCAN": {"equal_mean_free_paths": -0.111, "equal_relaxation_times": 0.376}}, "largest_change_of_a_component_with_finer_meshes_and_sheets_in_r²SCAN": {"equal_mean_free_paths": {"1e-10_m3_C": 0.0, "percent_of_the_largest_component": 0.1}, "equal_relaxation_times": {"1e-10_m3_C": 0.0, "percent_of_the_largest_component": 0.1}}}, "second_code": {"method": "VASP 6.6.1's PBEsol bands on the same structure, interpolated by BoltzTraP2 and summed at 295 K by our own code. That interpolation converges slowly where bands cross, so its values on a coarser mesh are given too.", "Hall_coefficient_1e-10_m3_C_from_9800_distinct_k_points": {"equal_mean_free_paths": -0.105, "equal_relaxation_times": 0.386}, "Hall_coefficient_1e-10_m3_C_from_4218_distinct_k_points": {"equal_mean_free_paths": -0.106, "equal_relaxation_times": 0.378}, "largest_difference_from_dft's_PBEsol_as_percent_of_its_largest_component": {"equal_mean_free_paths": 1.3, "equal_relaxation_times": 1.0}}, "copper_calculated_likewise": {"Hall_coefficient_at_295_K_1e-10_m3_C": {"with_the_phonons'_scattering": {"r²SCAN": -0.399, "PBEsol": -0.389, "RPBE": -0.477}, "equal_mean_free_paths": {"r²SCAN": -0.357, "PBEsol": -0.358, "LAK": -0.35, "HSE06": -0.375}, "equal_relaxation_times": {"r²SCAN": -0.452, "PBEsol": -0.453, "LAK": -0.444, "HSE06": -0.472}}, "transverse_magnetoresistance_at_100_T_nm_percent": {"r²SCAN": 0.027, "PBEsol": 0.027, "LAK": 0.027, "HSE06": 0.028}}, "structure_in_r²SCAN": {"conventional_cell": {"lengths_A": [3.845, 3.845, 3.845], "angles_deg": [90.0, 90.0, 90.0]}, "primitive_vectors_A": [[0.0, 1.9225, 1.9225], [1.9225, 0.0, 1.9225], [1.9225, 1.9225, 0.0]], "fractional_sites": [["Ir", 0.0, 0.0, 0.0]]}, "notes_on_the_results": {"doubts": ["The mean Hall coefficient's sign depends on the scattering: r²SCAN's for equal paths is the opposite of that for equal times and the phonons' own scattering in r²SCAN, PBEsol and RPBE, and so may be wrong.", "In r²SCAN its bands' parts of the mean Hall coefficient for equal paths nearly cancel, so unequal scattering could change even its sign."]}, "run_times": ["r²SCAN relaxation of the crystal, with a search for lower electronic states, in our DFT code (1 atoms): 20 s on 16 vCPUs (AMD EPYC).", "r²SCAN Fermi sheets at 295 K, with their orbits in a magnetic field, in our DFT code (1 atoms): 422 s on 16 vCPUs (Intel Xeon).", "r²SCAN Fermi sheets at 0 K, with their orbits in a magnetic field, in our DFT code, 2 runs (1 atoms): 29 to 116 s each on 16 vCPUs (Intel Xeon).", "PBEsol Fermi sheets at 295 K, with their orbits in a magnetic field, in our DFT code (1 atoms): 240 s on 16 vCPUs (Intel Xeon).", "LAK Fermi sheets at 295 K, with their orbits in a magnetic field, in our DFT code (1 atoms): 145 s on 16 vCPUs (Intel Xeon).", "HSE06 Fermi sheets at 295 K, with their orbits in a magnetic field, in our DFT code (1 atoms): 278 s on 16 vCPUs (Intel Xeon).", "r²SCAN with spin–orbit coupling Fermi sheets at 295 K, with their orbits in a magnetic field, in our DFT code (1 atoms): 193 s on 16 vCPUs (Intel Xeon).", "r²SCAN phonons and their Hall coefficient, in our DFT code (1 atoms): 308 s on 32 vCPUs (Intel Xeon).", "PBEsol relaxation of the crystal, with a search for lower electronic states, in our DFT code (1 atoms): 9 s on 32 vCPUs (AMD EPYC).", "PBEsol phonons and their Hall coefficient, in our DFT code (1 atoms): 141 s on 32 vCPUs (Intel Xeon).", "RPBE relaxation of the crystal, with a search for lower electronic states, in our DFT code (1 atoms): 13 s on 32 vCPUs (AMD EPYC).", "RPBE phonons and their Hall coefficient, in our DFT code (1 atoms): 192 s on 32 vCPUs (Intel Xeon)."]}